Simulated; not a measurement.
{"formula": "K3SbS4", "space_group": "Cmc2_1", "property": "lattice thermal conductivity", "of": {"temperature_K": 600}, "method": {"name": "the phonons' Boltzmann equation with three-phonon, four-phonon and isotope scattering, and wave-like tunnelling between branches, on forces from r²SCAN+rVV10", "program": "The DFT code, phono3py 4.13 and FourPhonon 1.3, with our own scripts for the force constants", "known_error": "In our tests near 300 K, some in PBEsol, crystals that were too anharmonic for this method or had imaginary modes came out at 0.3 to 4 times the measured value."}, "notes": ["An element's sites are numbered in the order in which the structure lists them.", "Wavevectors q are in the reciprocal axes of the conventional cell.", "The values leave out spin–orbit coupling.", "The remaining notes are on the crystal's structure and ground state.", "The gap in r²SCAN+rVV10 is typically 20 to 30% too narrow, by our tests."], "caution": "Some of these results are doubtful; see the notes after them.", "values": {"conductivity_W_per_m_K": null}, "structure": {"cell": {"a": 10.585, "b": 11.229, "c": 7.64}, "sites": [["K", "4a", 0, 0.2026, 0], ["K", "8b", 0.2235, 0.4698, 0.0091], ["Sb", "4a", 0, 0.2552, 0.5009], ["S", "4a", 0, 0.07, 0.356], ["S", "4a", 0, 0.4106, 0.294], ["S", "8b", 0.1808, 0.2707, 0.6776]], "relaxed_in": "r²SCAN+rVV10", "starting_structure": "a measured one from the Crystallography Open Database"}, "ground_state": {"method": "r²SCAN+rVV10", "program": "dft", "energy_above_hull_meV_per_atom": 0, "magnetic_order": "none"}, "notes_on_the_results": {"notes": ["The conductivity isn't settled, since in displacements as large as thermal motion's at 600 K the cubic forces are 31.7% of the harmonic ones, and we trust force constants of the lattice at rest only up to 30%. The fitted force constants give no imaginary phonon.", "Its phonons' widths are on average 15.8% of their frequencies, counting none as over 100%, where we trust this perturbation theory only up to 8%. Without four-phonon scattering, whose calculated rates are unsure once they are so high, the mean width would be 9.5%. The solution itself came to 0.33 W/(m K), as a mean over directions. That and the figures below may be far off, and count as no values. In our tests, crystals that were too anharmonic mostly came out at 0.4 to 0.9 times their measured conductivities, but CuI at 4 times. The force constants were fitted to the forces in 86 randomly displaced supercells, with Born charges found by perturbation theory with r²SCAN.", "By direction, the solution came to 0.31 W/(m K) along a, 0.34 along b and 0.35 along c.", "The heat capacity is 1.43 MJ/(m³ K). In displacements as large as classical thermal motion's, the cubic forces are 32% of the harmonic ones. The strongest bonds set that figure, which says little of a loosely held atom. Over all the modes, most of which carry little heat, the phonons' widths are on average 15.8% of their frequencies, and would be 9.5% without four-phonon scattering. Four-phonon collisions make 36% of the scattering of those that carry the heat.", "Half of the heat is carried by phonons below 49 cm⁻¹, and nine tenths below 143, in a spectrum that reaches 388 and whose widest gap runs from 226 to 352. Half is carried by free paths of over 0.64 nm, in modes that hold 4.4% of the heat capacity. Half is carried by phonons that are faster than 1.4 km/s, and half by those that live longer than 0.48 ps. These medians follow whichever modes still carry the heat, so more scattering can raise them.", "By frequency, in steps of 25 cm⁻¹ from zero, the shares of the heat are 18, 33, 18, 5, 8, 9, 1, 2 and 3%, with 3% above 225. By branch, counted from the lowest at each wavevector, the first 6 carry 15, 15, 14, 11, 3 and 4%, and the other 42 together 38%.", "These are the 8 modes with the largest shares of the heat on this mesh of 450 wavevectors, each with its number of equivalent wavevectors, its frequency, speed and lifetime, and their joint share: branch 2 at q = (0, 1/5, 0), ×2, 11 cm⁻¹, 1.8 km/s, 9.9 ps, 2.5%; branch 3 at q = (0, 1/5, 1/9), ×4, 25 cm⁻¹, 3.2 km/s, 1.2 ps, 1.6%; branch 3 at q = (0, 1/5, 0), ×2, 20 cm⁻¹, 3.3 km/s, 1.7 ps, 1.5%; branch 4 at q = (0, 1/5, 2/9), ×4, 40 cm⁻¹, 3.2 km/s, 1.4 ps, 1.4%; branch 2 at q = (0, 2/5, 1/9), ×4, 26 cm⁻¹, 2.3 km/s, 2.6 ps, 1.4%; branch 2 at q = (1/5, 2/5, 1/9), ×8, 25 cm⁻¹, 2.1 km/s, 1.1 ps, 1.0%; branch 4 at q = (0, 0, 2/9), ×2, 38 cm⁻¹, 3.5 km/s, 1.5 ps, 0.9%; branch 3 at q = (1/5, 0, 0), ×2, 22 cm⁻¹, 3.3 km/s, 0.94 ps, 0.9%. The modes nearest Γ also stand for the longer waves that the mesh misses, so their shares, and those of the lowest frequencies, depend on the mesh. The four-phonon rates are sampled at random, so the lifetime and share of a mode that is scattered mostly that way can be far off.", "It would be 35% higher without four-phonon scattering, the same with one isotope of each element, and 1% lower by relaxation times, which treat every collision as resisting the flow. Tunnelling between modes gives 69% of it, or 0.23 W/(m K), which is left out of the shares of the heat above. In grains of 100 nm, whose walls scatter every phonon, it is 0.33 W/(m K), or 100% as much. That includes 0.23 W/(m K) of tunnelling, which was calculated again with the walls' scattering added to the modes' widths. Of the heat in those grains, tunnelling aside, half is carried below 50 cm⁻¹ and nine tenths below 144, and the lowest three branches carry 44%. With tunnelling, the conductivity within such a grain is 0.31 W/(m K) along a, 0.34 along b and 0.34 along c. Tunnelling isn't calculated again for the mean values without four-phonon scattering and with one isotope of each element, but is held at 0.23 W/(m K).", "By the fitted force constants, the lowest optical mode at Γ is 24 cm⁻¹, with 75% of its kinetic energy on K (51% on K1 and 24% on K2) and 21% on S (21% on S3); and the lowest mode of the waves that double the cell, at q = (0, 0, 1/2), is 21 cm⁻¹, moving the atoms mostly along a, with 59% of its kinetic energy on K (30% on K2 and 29% on K1), 26% on S (16% on S3) and 15% on Sb. Under 40 cm⁻¹ the fit can be off by tens of cm⁻¹, and can hide a weak instability. A mode can be low because its atoms are heavy, so these shares needn't show which atom is held most loosely.", "At 600 K its phonons are strongly damped. Heat then also shifts their frequencies, which is left out, and can change the value by a third or more.", "A separate calculation of its harmonic spectrum, by frozen waves, found no imaginary mode at its own wavevectors."]}, "run_times": {"this_property": ["Drawing of randomly displaced supercells: 1 s on 4 vCPUs (Intel Xeon).", "r²SCAN+rVV10 single point, 90 runs: from 8 s (48 atoms, 6 k-points) to 38 s (80 atoms, 12 k-points) on 16 vCPUs (AMD EPYC), summing to 24 min.", "r²SCAN DFPT permittivity and Born charges with their ground state (16 atoms, 32 k-points, further k-points of its own for the field's response): 96 s on 4 vCPUs (Intel Xeon Platinum 8488C).", "phono3py and FourPhonon, phonon Boltzmann transport with three-phonon scattering and randomly sampled four-phonon processes, after a fit of force constants to given forces (16 atoms, 450 three-phonon q-points): 5.0 min on 16 vCPUs (Intel Xeon).", "Together these used 7.8 vCPU-hours."]}}